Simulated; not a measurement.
{"material": "amorphous SiO₂/largely crystalline HfO₂ with an oxide layer of 75% Ge and 25% Pa", "family": "dipole layers between amorphous silica and largely crystalline hafnia", "design": {"dopant": "Pa", "codopant": "Ge", "share": 75}, "added_cations_1e14_per_cm2": {"Ge": 5.44, "Pa": 1.81}, "method": "Learned potentials made this structure. NEP89 quenched the two films, and PET-MAD relaxed them, and then, with every mass set to 25 u, melted the middle of the stack at 5000 K, held it at 3200 K for 4.5 ps, cooled it to 1400 K in 9 ps and then to 100 K, and relaxed it. r²SCAN at 500 eV (PAW, Γ point, dipole correction) then relaxed it for up to 12 steps, towards 0.12 eV/Å. Atoms tagged 0 stayed where the potentials put them, and those tagged 2 moved as one body. The undoped stacks' and crystalline oxides' values were calculated beforehand in the DFT code, with the same PAW files. A threshold shift is the vacuum step of a blank, which is the same stack with a layer of HfO₂, less this stack's.", "check_against_measurements": "This method missed its check: for six elements, differences between mean shifts were 0.32 V off, where 0.25 was allowed and predicting no change gives 0.44. That supports a large change's direction, and not its size. The other quantities are unchecked. No measured shift was compared for Ge. No measured shift was compared for Pa.", "limits": "There is no silicon channel, gate metal or fixed charge, and the layer was put at the interface by hand. The potentials have no explicit long-range electrostatics. PET-MAD's energies favour large dipoles more than r²SCAN's do, so it probably exaggerates differences between layers. The slab's free faces can set its gap. The melt's height is fixed by an assumed volume for each oxide, which the added thickness mostly repeats.", "note": "This is one small glass. Its step scatters from glass to glass by 0.6 to 1.2 V, depending on the layer, so only the mean of many is a prediction. A state's shares are as the DFT code divides it among the atoms, and another division would give other shares.", "zero_of_the_shifts": "The blank only adds HfO₂ to HfO₂, which should shift nothing, yet its vacuum step lies 0.26 ± 0.05 V from that of the stack with no layer, for an unknown cause. So the zero of these shifts is unsure by about that much, and those from the blank were mostly more negative than the measured ones. This layer's mean shift is negative from the blank and positive from the stack with no layer, so the calculation doesn't show which way it moves a threshold.", "threshold_shift_of_all_cells_V": {"mean": -0.126, "standard_error": 0.066, "cells": 125, "mean_from_the_stack_with_no_layer": 0.135}, "r2SCAN": {"vacuum_step_hafnia_less_silica_eV": -0.932, "slab_gap_eV": 3.041, "highest_filled_state_shares": {"Si": 0.0, "O": 0.96, "Hf": 0.04, "Pa": 0.0, "Ge": 0.0}, "lowest_empty_state_shares": {"Si": 0.0, "O": 0.11, "Hf": 0.01, "Pa": 0.88, "Ge": 0.0}, "threshold_shift_V": -1.0, "largest_force_left_eV_per_angstrom": 0.08, "dopants": {"Ge": {"effective_coordination_number": 4.08, "oxygen_bond_angstrom": 1.767, "share_of_its_oxygens_on_Si": 0.13, "share_of_its_oxygens_on_Hf": 0.74}, "Pa": {"effective_coordination_number": 4.44, "oxygen_bond_angstrom": 2.125, "share_of_its_oxygens_on_Si": 0.11, "share_of_its_oxygens_on_Hf": 0.67}}, "Si_O_Si_bridges": 45, "oxygens_on_one_Si": 6, "O_O_bonds": 0}, "structure_from_the_learned_potentials": {"cell_angstrom": [10.5, 10.5, 29.0], "elements": "Si O O O O Si Si O O O Si O Si O O Si Si O Si Si O O O O O O O Si O O Si O O O O O O O Si O Si Si O O Si O Si O O O O Si O O O O Si O O O Si O O Si O O Si O O Si Si Si O Hf Hf O O O O O O O O Hf O Hf O O O O O Hf O Hf O Hf O O O O O Hf Hf O O Hf Hf O O O O O Hf Hf O O O O Hf Hf O O O O Hf Hf O O O O Hf Hf O O Hf Hf O Hf Hf O O O Hf O Pa O Ge O O O O Ge O O Pa O O O O O O Ge O Ge Ge O Ge O O", "tags": "0000010110110111001010101011001011000011011001010110110111100001101001002212221211111122212121211221211122121112221111221221121112222221122122111111111111111111111111111", "positions_angstrom": [[2.89, 8.423, 5.589], [7.888, 6.806, 5.938], [8.286, 2.009, 6.916], [9.665, 8.575, 5.441], [4.387, 8.602, 5.014], [9.749, 1.497, 11.99], [6.776, 9.222, 8.471], [4.12, 3.513, 9.663], [0.124, 5.476, 12.405], [8.072, 8.752, 7.607], [1.709, 8.253, 13.003], [9.703, 4.356, 10.195], [1.938, 3.24, 6.656], [7.197, 10.417, 9.461], [4.984, 6.182, 20.094], [8.813, 5.634, 9.714], [1.843, 8.073, 8.13], [3.144, 2.26, 6.177], [9.776, 6.844, 12.103], [1.388, 6.0, 6.131], [5.997, 2.055, 10.328], [4.971, 0.527, 5.424], [2.262, 9.465, 12.037], [1.742, 9.541, 5.232], [7.281, 5.64, 10.232], [8.966, 5.626, 8.126], [9.44, 6.912, 10.509], [6.164, 6.82, 10.419], [0.643, 9.047, 7.589], [0.4, 2.81, 6.352], [0.847, 0.914, 9.668], [2.182, 4.626, 5.894], [4.379, 9.446, 10.627], [9.688, 1.008, 13.525], [7.006, 9.18, 5.179], [5.868, 2.868, 5.868], [1.496, 6.551, 7.663], [10.315, 5.756, 5.834], [2.761, 9.309, 10.496], [6.265, 7.827, 9.15], [8.16, 8.385, 6.013], [7.022, 0.903, 10.754], [6.422, 0.023, 11.952], [10.125, 0.452, 5.962], [8.85, 5.644, 6.502], [1.79, 2.097, 10.234], [0.329, 9.528, 6.051], [2.047, 10.346, 9.447], [4.987, 1.571, 7.928], [8.302, 1.687, 11.309], [2.261, 7.962, 9.702], [9.874, 1.693, 6.933], [10.471, 0.473, 10.953], [8.571, 6.892, 13.151], [2.157, 7.042, 5.154], [6.364, 7.903, 11.629], [5.469, 9.232, 11.856], [1.863, 4.541, 10.725], [0.26, 8.06, 12.371], [5.635, 9.435, 7.344], [4.702, 1.822, 6.335], [6.578, 3.609, 8.23], [3.113, 8.473, 7.206], [0.341, 4.285, 11.357], [1.585, 8.398, 14.578], [1.97, 3.516, 8.241], [2.495, 3.424, 9.719], [10.328, 1.296, 8.418], [8.047, 4.34, 6.038], [5.426, 2.723, 9.008], [7.188, 3.207, 6.76], [5.518, 9.542, 5.731], [3.499, 2.203, 22.158], [10.498, 0.733, 23.551], [5.442, 7.753, 17.037], [6.994, 2.203, 22.163], [5.243, 4.69, 23.928], [5.249, 7.132, 23.979], [5.259, 8.766, 20.327], [5.25, 9.94, 23.924], [3.736, 1.085, 18.795], [9.656, 1.138, 16.406], [8.738, 8.882, 20.425], [3.459, 7.824, 19.796], [5.127, 3.482, 20.424], [10.344, 4.532, 19.857], [10.495, 4.731, 21.971], [10.493, 7.454, 22.166], [0.004, 9.982, 21.967], [3.467, 8.341, 17.907], [1.751, 9.937, 23.922], [7.006, 9.566, 19.521], [3.496, 4.732, 21.973], [3.507, 4.603, 16.716], [10.496, 2.206, 22.165], [8.543, 7.154, 15.094], [4.258, 3.835, 15.022], [3.496, 7.452, 22.169], [8.744, 4.69, 23.927], [0.275, 3.278, 15.074], [7.001, 7.45, 22.16], [5.973, 2.712, 14.806], [7.124, 6.104, 19.809], [6.732, 7.485, 15.595], [1.75, 1.879, 23.975], [3.499, 0.733, 23.55], [2.383, 9.184, 16.225], [8.742, 7.135, 23.986], [7.034, 4.522, 18.702], [1.646, 3.454, 20.335], [3.722, 0.168, 16.262], [3.502, 9.977, 21.968], [6.997, 5.984, 23.555], [8.745, 3.32, 22.453], [3.481, 3.925, 18.612], [1.686, 8.684, 20.282], [0.761, 9.357, 17.51], [8.844, 3.257, 20.331], [6.995, 0.735, 23.554], [8.746, 8.57, 22.451], [2.462, 2.664, 16.71], [1.744, 4.687, 23.927], [8.75, 9.943, 23.919], [0.696, 0.996, 19.312], [2.132, 2.25, 18.701], [1.746, 8.568, 22.451], [0.292, 3.953, 17.964], [5.869, 9.773, 17.672], [6.914, 7.603, 18.554], [5.244, 1.884, 23.981], [5.246, 3.322, 22.453], [5.249, 8.568, 22.452], [1.74, 7.129, 23.981], [6.997, 9.98, 21.97], [10.492, 5.983, 23.556], [6.912, 2.878, 19.76], [6.762, 1.027, 19.307], [1.747, 3.321, 22.451], [3.494, 5.982, 23.558], [2.453, 6.056, 19.81], [8.744, 1.883, 23.98], [6.998, 4.728, 21.972], [0.036, 9.727, 19.71], [9.124, 6.049, 19.874], [2.806, 1.809, 14.659], [4.745, 9.073, 13.281], [4.28, 7.505, 13.883], [1.555, 0.335, 15.105], [1.819, 5.439, 16.134], [5.656, 2.125, 16.784], [7.952, 2.791, 14.877], [9.492, 2.05, 14.941], [3.953, 7.905, 15.532], [0.079, 2.884, 12.093], [4.277, 4.636, 12.395], [9.273, 8.902, 15.508], [4.861, 5.895, 17.212], [5.9, 3.576, 12.909], [9.484, 5.695, 16.032], [2.841, 7.033, 12.87], [8.872, 9.85, 18.303], [3.776, 4.86, 20.093], [5.227, 6.098, 13.663], [9.715, 9.951, 16.791], [0.3, 4.593, 16.305], [2.946, 3.072, 12.838], [4.876, 0.736, 17.505], [4.801, 1.322, 14.156], [4.818, 6.0, 10.75]]}, "structure_after_r2SCAN": {"cell_angstrom": [10.5, 10.5, 29.0], "elements": "Si O O O O Si Si O O O Si O Si O O Si Si O Si Si O O O O O O O Si O O Si O O O O O O O Si O Si Si O O Si O Si O O O O Si O O O O Si O O O Si O O Si O O Si O O Si Si Si O Hf Hf O O O O O O O O Hf O Hf O O O O O Hf O Hf O Hf O O O O O Hf Hf O O Hf Hf O O O O O Hf Hf O O O O Hf Hf O O O O Hf Hf O O O O Hf Hf O O Hf Hf O Hf Hf O O O Hf O Pa O Ge O O O O Ge O O Pa O O O O O O Ge O Ge Ge O Ge O O", "tags": "0000010110110111001010101011001011000011011001010110110111100001101001002212221211111122212121211221211122121112221111221221121112222221122122111111111111111111111111111", "positions_angstrom": [[2.89, 8.423, 5.589], [7.888, 6.806, 5.938], [8.286, 2.009, 6.916], [9.665, 8.575, 5.441], [4.387, 8.602, 5.014], [9.73, 1.554, 11.995], [6.776, 9.222, 8.471], [4.118, 3.535, 9.643], [0.12, 5.53, 12.419], [8.072, 8.752, 7.607], [1.676, 8.393, 13.077], [9.71, 4.418, 10.2], [1.938, 3.24, 6.656], [7.21, 10.428, 9.443], [4.838, 6.55, 20.236], [8.807, 5.686, 9.723], [1.843, 8.073, 8.13], [3.144, 2.26, 6.177], [9.75, 6.893, 12.162], [1.388, 6.0, 6.131], [5.982, 2.056, 10.319], [4.971, 0.527, 5.424], [2.236, 9.501, 12.012], [1.742, 9.541, 5.232], [7.266, 5.681, 10.218], [8.966, 5.626, 8.126], [9.408, 6.961, 10.561], [6.143, 6.848, 10.448], [0.643, 9.047, 7.589], [0.4, 2.81, 6.352], [0.843, 0.948, 9.685], [2.182, 4.626, 5.894], [4.374, 9.466, 10.634], [9.617, 1.11, 13.544], [7.006, 9.18, 5.179], [5.868, 2.868, 5.868], [1.496, 6.551, 7.663], [10.315, 5.756, 5.834], [2.756, 9.338, 10.489], [6.24, 7.849, 9.171], [8.16, 8.385, 6.013], [7.03, 0.924, 10.727], [6.441, 0.055, 11.936], [10.125, 0.452, 5.962], [8.85, 5.644, 6.502], [1.793, 2.133, 10.257], [0.329, 9.528, 6.051], [2.046, 10.383, 9.449], [4.987, 1.571, 7.928], [8.306, 1.726, 11.26], [2.261, 7.986, 9.702], [9.874, 1.693, 6.933], [10.484, 0.519, 10.988], [8.55, 6.95, 13.22], [2.157, 7.042, 5.154], [6.37, 7.942, 11.647], [5.475, 9.273, 11.854], [1.864, 4.581, 10.719], [0.237, 8.103, 12.465], [5.635, 9.435, 7.344], [4.702, 1.822, 6.335], [6.578, 3.609, 8.23], [3.113, 8.473, 7.206], [0.337, 4.339, 11.367], [1.578, 8.732, 14.618], [1.97, 3.516, 8.241], [2.501, 3.455, 9.717], [10.328, 1.296, 8.418], [8.047, 4.34, 6.038], [5.415, 2.737, 9.007], [7.188, 3.207, 6.76], [5.518, 9.542, 5.731], [3.358, 2.598, 22.316], [10.357, 1.128, 23.709], [5.371, 8.052, 17.188], [6.853, 2.598, 22.32], [5.102, 5.085, 24.086], [5.108, 7.526, 24.136], [5.12, 9.133, 20.471], [5.109, 10.335, 24.082], [3.643, 1.46, 18.948], [9.325, 1.265, 16.401], [8.589, 9.264, 20.585], [3.316, 8.182, 19.939], [4.989, 3.849, 20.58], [10.223, 4.899, 20.009], [10.354, 5.126, 22.129], [10.352, 7.849, 22.323], [-0.138, 10.377, 22.124], [3.355, 8.654, 18.036], [1.61, 10.332, 24.08], [6.869, 9.912, 19.659], [3.354, 5.126, 22.13], [3.402, 4.889, 16.846], [10.355, 2.6, 22.322], [8.421, 7.282, 15.162], [4.131, 4.06, 15.147], [3.355, 7.847, 22.326], [8.603, 5.085, 24.084], [0.152, 3.388, 15.216], [6.859, 7.845, 22.317], [5.828, 2.908, 14.833], [6.989, 6.452, 20.01], [6.638, 7.696, 15.729], [1.609, 2.274, 24.132], [3.358, 1.128, 23.707], [2.276, 9.486, 16.343], [8.601, 7.53, 24.144], [6.87, 4.875, 18.902], [1.514, 3.805, 20.493], [3.539, 0.517, 16.448], [3.361, 10.372, 22.125], [6.856, 6.379, 23.713], [8.604, 3.715, 22.611], [3.331, 4.29, 18.756], [1.548, 9.048, 20.43], [0.653, 9.642, 17.621], [8.716, 3.633, 20.491], [6.854, 1.13, 23.711], [8.605, 8.965, 22.608], [2.33, 2.978, 16.879], [1.603, 5.082, 24.084], [8.609, 10.338, 24.076], [0.572, 1.32, 19.434], [2.011, 2.59, 18.879], [1.604, 8.963, 22.608], [0.16, 4.224, 18.115], [5.737, 10.094, 17.789], [6.781, 7.936, 18.722], [5.103, 2.278, 24.139], [5.104, 3.717, 22.611], [5.108, 8.963, 22.61], [1.599, 7.524, 24.138], [6.856, 10.375, 22.128], [10.35, 6.378, 23.714], [6.784, 3.22, 19.942], [6.638, 1.383, 19.403], [1.606, 3.716, 22.609], [3.352, 6.377, 23.716], [2.3, 6.415, 19.957], [8.603, 2.278, 24.138], [6.856, 5.123, 22.129], [-0.102, 10.062, 19.846], [8.991, 6.398, 20.015], [2.634, 2.124, 14.875], [4.769, 9.197, 13.291], [4.274, 7.73, 14.056], [1.388, 0.636, 15.246], [1.675, 5.624, 16.203], [5.537, 2.406, 16.839], [7.822, 2.929, 14.751], [9.353, 2.179, 14.934], [3.92, 8.288, 15.646], [0.052, 2.942, 12.094], [4.052, 4.902, 12.576], [9.243, 8.958, 15.664], [4.696, 6.227, 17.328], [5.635, 3.767, 12.943], [9.323, 5.8, 16.09], [2.82, 7.166, 13.067], [8.75, 10.098, 18.411], [3.632, 5.228, 20.246], [5.145, 6.273, 13.854], [9.58, 10.123, 16.891], [0.169, 4.748, 16.418], [2.69, 3.428, 13.041], [4.762, 1.066, 17.65], [4.584, 1.552, 14.276], [4.793, 6.052, 10.842]]}, "run_times": ["melt and quench of 2 cells with the learned potential PET-MAD, 64 runs (169 atoms): 3,075 to 6,263 s each on 4 vCPUs (AMD EPYC, Intel Xeon).", "r²SCAN relaxation, 128 runs (169 atoms): 196 to 2,552 s each on 16 vCPUs (AMD EPYC, Intel Xeon).", "HSE06 single point, 4 runs (169 atoms): 433 to 587 s each on 16 vCPUs (AMD EPYC)."]}